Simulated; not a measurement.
{"formula": "CaPd2P2", "space_group": "I4/mmm", "property": "core-level shift in X-ray photoemission", "of": {"line": "Pd 3d", "reference": "palladium, in space group 225"}, "method": {"name": "r²SCAN without spin–orbit coupling, with a core electron lifted to the Fermi level on one atom in a supercell of 40 atoms, and the valence electrons relaxed (ΔSCF). Our own script subtracts the reference crystal's result", "program": "VASP 6.6.1", "known_error": "In our tests on 43 lines of metals it missed the measured shifts by 0.3 eV on average, and Pd's and Pt's in intermetallics were about 0.6 too high."}, "notes": ["A positive shift is a higher binding energy than the reference's. The initial-state part is from the level's depth in the ground state, and the screening part is positive where the hole is screened less well than in the reference. Satellites, vibrations and surfaces are left out.", "The level's depth is from the crystal's own cell, and the screening part from two runs of the supercell with the same settings, with the hole and without. There the hole's atom is a species of its own, and the others may have softer PAW files.", "The reference was calculated at its measured structure."], "caution": "The crystal's structure or ground state is in some doubt; see the notes after the results.", "values": {"binding_energy_from_the_fermi_level_eV": 336.56, "binding_energy_shift_eV": 1.48, "initial_state_part_eV": 0.87, "screening_part_eV": 0.61, "counted_from": "the Fermi level", "reference_counted_from": "the Fermi level"}, "structure": {"cell": {"a": 4.143, "c": 9.705}, "sites": [["Ca", "2a", 0, 0, 0], ["Pd", "4d", 0, 0.5, 0.25], ["P", "4e", 0, 0, 0.3884]], "relaxed_in": "r²SCAN", "starting_structure": "a calculated one from the Materials Project"}, "ground_state": {"method": "r²SCAN", "program": "our DFT code", "energy_above_hull_meV_per_atom": 0, "magnetic_order": "none"}, "notes_on_the_results": {"notes": ["The remaining notes are on the crystal's structure and ground state.", "Learned potentials relaxed some other structures of this formula and put them higher, and DFT didn't calculate them, so one may still be lower."]}, "run_times": {"this_property": ["VASP, r²SCAN ground state with its core levels, 2 runs: 15 s (1 atom, 24×24×24 k-mesh) and 53 s (5 atoms, 1,125 k-points) on 16 vCPUs (AMD EPYC).", "VASP, r²SCAN ΔSCF core-level binding energy from a ground state and a core-hole run, 2 runs: 4.7 min (40 atoms, 32 k-points) and 4.9 min (27 atoms, 4×4×4 k-mesh) on 16 vCPUs.", "Together these used 2.9 vCPU-hours.", "Its runs, timed or not, include those on its reference."]}}